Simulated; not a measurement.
{"property": "adsorption energy", "adsorbate": "HfCp2Cl2", "adsorbate_name": "dichlorobis(cyclopentadienyl)hafnium", "adsorbate_formula": "C10H10Cl2Hf", "surface": "bare Cu₂O(111)", "series": ["Adsorption of compounds of Hf on bare Cu₂O(111), changing the ligands", "Adsorption of HfCp2Cl2 on bare oxides, changing the oxide"], "definition": "The energy of the slab with one adsorbate, less those of the relaxed clean slab and the free adsorbate, so that a negative one means binding. It has no zero-point, thermal or spin–orbit term.", "method": "Plane-wave PAW DFT, with a dipole correction and Gaussian smearing of 0.01 eV, extrapolated to none. r²SCAN+rVV10 relaxed the slabs at a cutoff of 570 eV with the Γ point. rev-vdW-DF2, RPBE-D3, HSE06-D3 and ωB97M-V are self-consistent single points on those structures, at 510 eV (570 for ωB97M-V). D3 is the dftd3 library's, with zero damping for RPBE and Becke–Johnson damping for HSE06. The free adsorbate is in a box, at Γ, relaxed from a conformer that the learned potential OrbMol chose. The DFT code's cutoffs are the middle of a smooth edge, and its single points have its search for lower electronic states. The slab's runs have no spin, and that with the adsorbate was tested for a magnetic state.", "slab": "The slab was cut from the bulk crystal, with 4 trilayers, of which the lowest 2 are held. Its back is bare and relaxed. Its cell has 32 O and 64 Cu, and one adsorbate on one side, which is 0.81 per nm².", "search": "The learned potential PET-MAD with D3 and another learned potential proposed poses from 240 starts and 48 further moves. DFT took a few steps in 14 trials, and went on to relax 4. The search was for the whole molecule, and didn't look for its reactions, whose products may lie much lower. A further search with PET-MAD, from 80 more starts, let the molecule's ligands slip on its metal, and DFT's trials include its best whole poses. Starts were put in contact, so a barrier may lie between the gas and a structure here.", "known_errors": "Against 25 measured energies of small molecules on bare MgO, TiO₂ and ZnO, r²SCAN+rVV10 passed our check. It missed them by 0.12 eV on average (20% of their mean), always binding too strongly, and changes between like cases by 0.08 eV (23%). The other methods' errors in the energies were 9% in rev-vdW-DF2, 17% in RPBE-D3, 24% in HSE06-D3 and 19% in ωB97M-V. None of those adsorbates had Cl or Hf, so this case counts as unchecked. In 76 adsorptions of molecules on silicon and, less often, its oxide and nitride, mostly weak ones, the mean differences from our values corrected to CCSD(T) were 8% (0.05 eV) for r²SCAN+rVV10, 10% for rev-vdW-DF2, 12% for ωB97M-V, 15% for RPBE-D3 and 17% for HSE06-D3. In 70 random cases, two searches that were at least as thorough as this one differed by over 0.05 eV in five (by up to 1.2 eV, or about 50%), and in a sixth only one of them found a minimum with the molecule whole. So a lower structure is missed in a few per cent or more. In 25 cases, 1.3 to 2 times the area moved the energy by 0.02 eV on average (1%), and 0.19 at most. In 27 cases on nine crystalline faces, a slab half as thick again moved it by 0.01 eV on average (1%) and 0.08 at most, but on rutile TiO₂(110) the thickness moved it by up to 0.3 eV (12%).", "notes": ["This is the stoichiometric face, whose singly bonded Cu have sunk sideways, 1.6 Å from their sites, and move easily. A face without them may be more stable, and wasn't tried.", "Relaxed again without the adsorbate, the slab ended 0.12 eV below its first form in r²SCAN+rVV10, and the energies count from that lower one. The search was then made again on the lowered slab, and its counts are of that second one."], "doubts": ["Some of these results are doubtful; see the notes after them."], "adsorption_energy_eV": {"r²SCAN+rVV10": -2.83, "rev-vdW-DF2": -2.36, "RPBE-D3": -2.62, "HSE06-D3": -3.35, "ωB97M-V": -3.25}, "agreement": "The 5 functionals agree on the sign. They span 0.99 eV, or 35% of r²SCAN+rVV10's value.", "in_r²SCAN+rVV10": {"geometry": {"about": "A bond here is a distance within 0.4 Å of the sum of two covalent radii, or 0.3 Å with H.", "binding": "Its Hf is bonded to 1 O of the surface; 2 of its Cl are each bonded to 1 Cu of the surface.", "bonds_to_the_surface": {"adsorbate Hf (which had bonds to 10 C and 2 Cl) to surface O (which had bonds to 3 Cu)": {"ang": [2.06], "bond_index_ICOBI": [0.72]}, "adsorbate Cl (which had bonds to 1 Hf) to surface Cu (which had bonds to 1 O)": {"ang": [2.14, 2.15], "bond_index_ICOBI": [0.37, 0.35]}}, "height_of_its_lowest_Cl_over_the_outermost_O_ang": 1.45, "its_most_changed_bonds_free_and_adsorbed_ang": {"Hf–Cl": [[2.396, 2.838], [2.395, 2.73]], "Hf–C": [[2.494, 2.598], [2.485, 2.55], [2.519, 2.562], [2.492, 2.463]], "C–C": [[1.42, 1.405], [1.408, 1.421], [1.418, 1.405], [1.414, 1.423]]}, "largest_move_in_the_slab_but_for_H_ang": {"Cu": 1.07}, "shortest_distance_to_its_periodic_images_ang": 5.76}, "parts_of_the_energy_eV": {"straining_the_slab": 0.98, "straining_the_adsorbate": 2.1, "between_its_periodic_images_without_the_slab": 0.01, "joining_the_two_in_those_shapes": -5.92}, "rVV10's_term_within_the_whole_eV": -0.85, "bader_charges_e": {"net_on_the_adsorbate's_atoms": 0.1, "at_its_closest_bonds_before_and_after": {"adsorbate Hf (which had bonds to 10 C and 2 Cl)": [2.25, 2.3], "surface O (which had bonds to 3 Cu)": [-1.07, -1.23], "adsorbate Cl (which had bonds to 1 Hf)": [-0.67, -0.63], "surface Cu (which had bonds to 1 O)": [0.33, 0.53]}}, "dipole_of_the_free_adsorbate_debye": 4.33, "shift_of_the_vacuum_level_on_adsorption_eV": -1.03, "other_relaxed_structures": [{"binding": "Its Hf is bonded to 1 O of the surface; 2 of its Cl are each bonded to 1 Cu of the surface; 1 of its C is bonded to 1 Cu of the surface; 1 of its H is bonded to 1 Cu of the surface. Within the adsorbate 3 Hf–C bonds opened.", "closest_bonds": ["adsorbate Hf (which had bonds to 10 C and 2 Cl) to surface O (which had bonds to 3 Cu), 2.02 Å", "adsorbate Cl (which had bonds to 1 Hf) to surface Cu (which had bonds to 1 O), 2.13 Å"], "energy_from_the_same_zero_eV": -2.59}], "structure": {"about": "In Å, from the slab's nearest atom, with z along the outward normal.", "cell_ang": [[11.965, 0.0, 0.0], [-5.982, 10.362, 0.0], [0.0, 0.0, 30.0]], "adsorbate": ["Hf -0.06 0.32 2.04", "C -0.29 -1.21 4.02", "C -1.10 -1.79 3.02", "C -0.26 -2.24 1.97", "C 1.07 -1.92 2.32", "C 1.05 -1.26 3.57", "H -0.65 -0.81 4.95", "H -2.17 -1.88 3.04", "H -0.58 -2.72 1.06", "H 1.95 -2.11 1.72", "H 1.92 -0.89 4.10", "C -1.27 2.00 3.50", "C -0.06 1.77 4.19", "C 1.00 2.21 3.38", "C 0.45 2.78 2.20", "C -0.95 2.67 2.28", "H -2.26 1.76 3.83", "H 0.04 1.31 5.16", "H 2.05 2.15 3.62", "H 1.02 3.23 1.40", "H -1.66 3.01 1.54", "Cl 2.68 0.65 1.39", "Cl -2.71 0.29 1.38"], "nearest_atoms_of_the_slab": ["O 0.00 0.00 0.00", "Cu 3.00 1.15 -0.66", "Cu -2.96 0.89 -0.67", "Cu 1.91 4.02 -0.88", "Cu -1.46 4.26 -0.79", "Cu -1.24 -1.09 -0.96", "O 0.17 3.45 -1.15", "O -2.99 4.81 0.00", "Cu 0.11 1.63 -0.87", "Cu 1.37 -0.93 -0.92", "O 2.81 -2.10 -1.13", "Cu -2.45 -4.14 -0.79", "O -2.63 -2.33 -1.13", "Cu 0.12 -4.74 -1.12", "Cu 2.87 -3.89 -0.67", "O 3.43 4.57 -0.07", "Cu -4.31 -1.57 -0.86", "Cu 4.49 -1.45 -0.75", "Cu -4.30 3.78 -0.68", "O -5.85 -0.89 -0.21", "Cu -5.75 0.82 -0.79", "O 0.29 -3.60 -2.62"]}}, "orbital_levels_from_the_vacuum_eV": {"about": "A thin slab's edges differ from a thick crystal's, and may be those of either face. An empty level within 1.2 eV of the vacuum is left out.", "r²SCAN+rVV10": {"free_adsorbate": {"highest_filled": -6.08, "lowest_empty": -2.2}, "clean_slab_on_the_mesh": {"highest_filled": -5.03, "lowest_empty": -4.17}, "with_the_adsorbate_on_the_mesh": {"highest_filled": -3.98, "lowest_empty": -3.06, "shares_of_those_on_the_adsorbate": [0.0, 0.0]}}, "HSE06": {"free_adsorbate": {"highest_filled": -6.53, "lowest_empty": -1.86}, "clean_slab_on_the_mesh": {"highest_filled": -5.62, "lowest_empty": -3.61}, "with_the_adsorbate_on_the_mesh": {"highest_filled": -4.63, "lowest_empty": -2.55, "shares_of_those_on_the_adsorbate": [0.01, 0.01]}}}, "notes_on_the_results": {"doubts": ["It counts as whole, but has 1 Hf–Cl bond stretched by over 18%, and so has gone part of the way to a reaction."]}, "runs_below": "They are those on the slab with its adsorbate, and any that ran out of memory. The references' had like inputs, and are left out with their warnings. The first steps were stopped after six on purpose, which the DFT code can call a failure.", "run_times": ["relaxations with a learned potential, and not DFT, 2 runs (119 atoms): 58 to 59 s each on one shared H100.", "search for poses with the learned potential PET-MAD-S 1.6.0 and D3, 4 runs (119 atoms): 1,312 to 1,869 s each on 16 vCPUs (AMD EPYC, Intel Xeon).", "r²SCAN+rVV10 first steps from several poses in the DFT code, 8 runs (119 atoms): 299 to 1,742 s each on 8 vCPUs (AMD EPYC, Intel Xeon).", "r²SCAN+rVV10 relaxation, 8 runs (119 atoms): 412 to 1,682 s each on 8 vCPUs (AMD EPYC, Intel Xeon).", "r²SCAN+rVV10 single point, 6 runs (119 atoms): 439 to 941 s each on 8 vCPUs (AMD EPYC, Intel Xeon).", "rev-vdW-DF2 and RPBE single points (119 atoms): 59 s on 8 vCPUs (AMD EPYC).", "HSE06 single point (119 atoms): 1,482 s on 8 vCPUs (Intel Xeon).", "run in the DFT code that needed more memory: 805 s on 8 vCPUs (AMD EPYC).", "ωB97M-V single point (119 atoms): 3,255 s on 16 vCPUs (Intel Xeon)."]}